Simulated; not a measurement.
{"formula": "Pb6CdTeO10", "space_group": "C222_1", "property": "surface energy and band edges", "of": {"face": "(1 1 1)", "terminations": ["O, with Pb at 1.06 Å and 2 Pb at 1.52 Å beneath it as cut", "Pb, with O at 0.82 Å, O at 1.07 Å and O at 1.57 Å beneath it as cut"]}, "method": {"name": "r²SCAN on a slab", "program": "dft"}, "notes": ["The cut isn't flat, but goes round some atoms.", "The slab's two sides differ, so its energy and stress are their means, and any pair of numbers is in the order of the terminations.", "The slab is bare and stoichiometric. A learned potential (PET-OMat) chose its cut.", "The values leave out spin–orbit coupling.", "The remaining notes are on the crystal's structure and ground state.", "The gap in r²SCAN is typically 20 to 30% too narrow, by our tests.", "With spin–orbit coupling a gap in r²SCAN is usually too narrow, so it needn't be nearer the real one than the gap without."], "caution": "Some of these results are doubtful; see the notes after them.", "values": {"mean_surface_energy_J_per_m2": null, "ionisation_energy_eV": null, "electron_affinity_eV": null}, "structure": {"cell": {"a": 9.233, "b": 11.643, "c": 11.396}, "sites": [["Pb", "4a", 0.1979, 0, 0], ["Pb", "4b", 0, 0.4932, 0.25], ["Pb", "8c", 0.002, 0.2794, 0.9839], ["Pb", "8c", 0.2112, 0.214, 0.2617], ["Cd", "4b", 0, 0.9234, 0.25], ["Te", "4a", 0.8247, 0, 0], ["O", "8c", 0.0186, 0.0603, 0.3985], ["O", "8c", 0.125, 0.3779, 0.6538], ["O", "8c", 0.1459, 0.1728, 0.8712], ["O", "8c", 0.1692, 0.1396, 0.5925], ["O", "8c", 0.184, 0.431, 0.8952]], "relaxed_in": "r²SCAN", "starting_structure": "a calculated one from the Materials Project", "slab": {"atoms": 108, "thickness_A": 18.3, "surface_cell": {"a": 7.43, "b": 13.6, "gamma": 82.9}}}, "ground_state": {"method": "r²SCAN", "program": "dft", "energy_above_hull_meV_per_atom": 1, "magnetic_order": "none"}, "notes_on_the_results": {"notes": ["As cut, the slab has an electric field inside, from a polar cut or from charge that passes between its sides, and it wasn't relaxed. Another termination of this face needn't have one. Such a field tilts a slab's levels, and makes its energy depend on its thickness. So its figures are unreliable, and none is given as a value.", "The cut breaks 2.0 Cd–O (2.33 to 2.49 Å), 2.0 Pb–O (2.43 to 2.54 Å) and 1.0 Te–O (1.94 Å) bonds per nm², besides 6.0 Pb–O (2.79 to 2.97 Å) contacts, for the two new faces together.", "The remaining notes are on the crystal's structure and ground state.", "The ground state's band edges weren't searched for again with spin–orbit coupling, so its gap with that may be too wide."], "on_the_method": {"known_error": "None applies, since it gives no value."}}, "run_times": {"this_property": ["The learned potential PET-OMat, first guess at the structure, which DFT may not use (36 atoms): 15 s on 4 vCPUs (AMD EPYC).", "The learned potential PET-OMat, screening and relaxations of candidate slabs, 4 runs (at most 128 atoms): from 1.8 min (1 face) to 9.8 min (12 faces) on 16 vCPUs (AMD EPYC), summing to 19 min.", "r²SCAN relaxation in a fixed cell, 10 runs (cell with vacuum): from 56 s (108 atoms, 2 k-points, 7 steps) to 5.3 min (108 atoms, 6 k-points, 8 steps) on 16 vCPUs (Intel Xeon), summing to 23 min.", "r²SCAN single point, 17 runs: from 25 s (36 atoms, 9 k-points, cell with vacuum) to 9.2 min (108 atoms, 32 k-points, cell with vacuum) on 16 vCPUs (Intel Xeon), summing to 44 min.", "r²SCAN single point, 5 runs (36 atoms): from 42 s (4 k-points, cell with vacuum) to 1.7 min (24 k-points) on 4 vCPUs (Intel Xeon), summing to 5.6 min.", "r²SCAN single point with band energies, 5 runs (cell with vacuum): from 3.2 min (72 atoms, 9 k-points, bands at 20 k-points) to 13 min (180 atoms, 6 k-points, bands at 12 k-points) on 16 vCPUs (Intel Xeon), summing to 38 min.", "r²SCAN single point with band energies, 2 runs (36 atoms, bands at 1 k-point): 42 s (16 k-points) and 50 s (18 k-points) on 4 vCPUs (Intel Xeon).", "HSE06 single point with band energies (36 atoms, 18 k-points, bands at 5 k-points): 1.7 min on 32 vCPUs (Intel Xeon).", "HSE06 single point, 4 runs (cell with vacuum): from 54 s (36 atoms, 4 k-points) to 5.5 min (108 atoms, 2 k-points) on 16 vCPUs (Intel Xeon), summing to 16 min.", "Together these used 39 vCPU-hours.", "These runs were for 6 cuts of its faces together."]}}